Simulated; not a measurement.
{"formula": "AgVF6", "space_group": "C2/m", "property": "effective masses", "method": {"name": "r²SCAN without spin–orbit coupling or phonons, as the bare bands' conductivity masses, averaged over each edge's carriers at 300 K", "program": "The DFT code and BoltzTraP2 26.3.1"}, "notes": ["A carrier's mass is the harmonic mean over directions.", "The distance to the next band is the least at one k-point, among the states within 0.1 eV of the edge.", "Values are capped at 50 mₑ. A heavier mass is only rough, and the interpolation's noise can make it far too light.", "Coordinates of k are in the reciprocal axes of the conventional cell.", "The remaining notes are on the crystal's structure and ground state.", "r²SCAN puts Cu's and Ag's filled d levels too high, so such a compound's gap is typically 1 to 2 eV too narrow, and can close."], "caution": "Some of these results are doubtful; see the notes after them.", "values": {"electron_mass_mₑ": 9.3, "electron_masses_by_direction_mₑ": {"at 7° from a": 6.7, "along b": 7.0, "at 7° from the normal to the ab plane": 34}, "electron_density_of_states_mass_mₑ": 9.0, "effective_density_of_conduction_states_at_300_K_per_cm3": 6.8e+20, "conduction_bottom_at": "zone-boundary point k = (1, 0, −0.5)", "distance_to_the_next_conduction_band_eV": 0.0, "hole_mass_mₑ": 2.2, "hole_masses_by_direction_mₑ": {"along b": 1.4, "along c": 1.6, "normal to the bc plane": "over 50"}, "hole_density_of_states_mass_mₑ": 4.4, "effective_density_of_valence_states_at_300_K_per_cm3": 2.3e+20, "valence_top_at": "zone-boundary point k = (1, 0, −0.5)", "distance_to_the_next_valence_band_eV": 0.09}, "structure": {"cell": {"a": 8.079, "b": 6.165, "c": 5.184, "beta": 116.81}, "sites": [["Ag", "2a", 0, 0, 0], ["V", "2d", 0, 0.5, 0.5], ["F", "4i", 0.271, 0, 0.4714], ["F", "8j", 0.0702, 0.2954, 0.7736]], "relaxed_in": "r²SCAN", "starting_structure": "a calculated one, made by putting other elements into a structure from the Materials Project or the Crystallography Open Database and relaxing it with the learned potential PET-OMat"}, "ground_state": {"method": "r²SCAN", "program": "dft", "energy_above_hull_meV_per_atom": 9, "magnetic_order": "none"}, "notes_on_the_results": {"notes": ["Holes, whose edge lies at the zone-boundary point k = (1, 0, −0.5): 1.40 mₑ along b, 1.64 along c and 57 normal to the bc plane, with a harmonic mean of 2.24. Their density-of-states mass, with all bands and valleys, is 4.41 mₑ. At the edge's own wavevector, the next band lies 0.17 eV lower. Among the states within 0.1 eV of the edge, that vertical distance falls to about 0.09 eV.", "The gap of these bands, 1.10 eV, is well under HSE06's with spin–orbit coupling, 2.11, so their edges may be other states than the real ones, or have other shapes.", "The remaining notes are on the crystal's structure and ground state.", "The crystal's relaxation moved far from the starting structure.", "The crystal lies 9 meV per atom above another structure of this formula, one from Alexandria in space group R-3."], "on_the_method": {"known_error": "We have no test on bands as narrow as its electrons', whose masses depend strongly on the functional, and whose real carriers often hop as small polarons."}}, "run_times": {"this_property": ["r²SCAN single point with band energies (8 atoms, 80 k-points, bands at 128 k-points): 10 s on 4 vCPUs (AMD EPYC).", "r²SCAN single point with band energies, 4 runs (8 atoms, 80 k-points): from 5 s (bands at 290 k-points) to 9 s (bands at 320 k-points) on 16 vCPUs (AMD EPYC), summing to 26 s.", "BoltzTraP2, band interpolation and Boltzmann transport (8 atoms, 5 bands, 653 irreducible k-points): 13 s on 4 vCPUs (Intel Xeon).", "Together these used 8.5 vCPU-minutes."]}}